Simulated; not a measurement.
{"formula": "Ca2ScHfSb4", "space_group": "P2/m", "property": "optical response and colour of a metal", "method": {"name": "r²SCAN+rVV10", "program": "dft", "known_error": "In our tests on 21 metals, its reflectance near 633 nm missed the measured one by 4 percentage points in the median, but by 19 to 28 in copper, TiN and AuAl₂, and in an earlier test by 38 in VN."}, "notes": ["The spectrum is that of independent particles, without local fields or spin–orbit coupling. The free electrons' damping isn't calculated, but taken as 0.1 eV. The transitions between bands are smeared by 0.1 eV, and their lifetimes, which would smooth peaks and dips, are left out.", "A reflectance is a flat surface's at normal incidence, and the colour is that of its mirror reflection in daylight. They and ε are means over polarisations. The film is free-standing and has that mean ε, and the sunlight is AM1.5G. The sphere is far smaller than the wavelength, and a value for a range is a mean over photon energy. The dip is the lowest clear local minimum from 390 to 750 nm, and its place is only rough.", "The lowest plasmon is taken as the first energy at which ε₁ rises through zero with an ε₂ under 2, or under 5 if that zero is sharp. The strongest peak of energy loss can lie far higher. Over 8 eV ε₁ often grazes zero, so the plasmon can be many eV wide, and another zero could have counted. Its energy hasn't been tested against measurement."], "structure": {"cell": {"a": 7.309, "b": 4.216, "c": 7.651, "beta": 108.48}, "sites": [["Ca", "1a", 0, 0, 0], ["Ca", "1e", 0.5, 0.5, 0], ["Sc", "1f", 0, 0.5, 0.5], ["Hf", "1g", 0.5, 0, 0.5], ["Sb", "2m", 0.2443, 0, 0.7244], ["Sb", "2n", 0.2614, 0.5, 0.2762]], "relaxed_in": "r²SCAN+rVV10", "starting_structure": "a calculated one from the Alexandria database"}, "values": {"unscreened_plasma_energy_of_free_electrons_eV": 2.96, "least_unscreened_plasma_energy_over_polarisations_eV": 2.23, "polarisation_of_plasmon_and_onset": "in the direction in which the crystal conducts best", "lowest_plasmon_eV": 14.84, "interband_onset_eV": null, "reflectance_percent": {"450 nm": 29, "550 nm": 35, "633 nm": 44, "650 nm": 44}, "permittivity_at_633_nm": {"ε1": 1.2, "ε2": 12}, "dip_in_reflectance": {"wavelength_nm": 440, "reflectance_percent": 29}, "interband_ε2": {"0.5 eV": 18, "0.75 eV": 14, "1 eV": 13, "1.25 eV": 17, "1.5 eV": 14, "2 eV": 11, "3 eV": 7.3, "5 eV": 7.8}, "colour_CIELAB": {"L*": 67, "a*": 6, "b*": 10, "C*": 11}, "sunlight_absorbed_by_an_opaque_piece_percent": 58, "daylight_through_a_10_nm_film_percent": 47, "width_of_hyperbolic_range_eV": 0.0, "absorption_of_a_small_sphere_in_water_um2_per_um3": {"400 to 700 nm": 17, "700 to 1350 nm": 7.0}, "mean_interband_ε2_from_800_to_2500_nm": 15}, "ground_state": {"method": "r²SCAN+rVV10", "program": "dft", "energy_above_hull_meV_per_atom": 19, "magnetic_order": "none"}, "notes_on_the_results": {"notes": ["The free electrons' plasma energy is 2.96 eV (3.3 along b, 3.3 along a and 2.2 perpendicular to the ab plane). The plasmon is given for light polarised in the direction in which the crystal conducts best. That polarisation's ε₁ first rises through zero at 0.83 eV, but with an ε₂ of 18 that is too damped to count as a plasmon. The lowest zero that is sharp, or has little loss, is the plasmon at 14.84 eV.", "Up to 8 eV, the mean ε₂ of the transitions between bands has local peaks of 18 at 0.6 eV, 17 at 1.2 eV and 12 at 4.2 eV. For light polarised in the direction in which the crystal conducts best, the ε₂ of the transitions between bands is already over 1 at 0.3 eV, the lowest energy that is looked at, so no onset is given. A clear window, in which it stays under 1 just above the plasmon, is looked for only where the plasmon lies under 5 eV.", "At 633 nm, by axis, ε is −1.6 + 13i along a, −0.93 + 12i along b and 5.9 + 8.9i perpendicular to the ab plane. Depending on the polarisation, the reflectance runs from 34 to 49%, a contrast of 16 points by the unrounded values.", "Between 0.5 and 5 eV, a small sphere of it in water absorbs with its most prominent peak at 2.27 eV, where its cross-section for each volume is 20 μm² per μm³ and ε is 0.37 + 7.6i for the polarisation that absorbs most. By 5 eV that cross-section has risen further, to 63. The sphere's plasmon needs ε₁ near −3.5 and a small ε₂.", "From 0.46 eV to 0.87 eV, ε₁ is negative for one polarisation and positive for another, and that is the widest of several such stretches. But to count as hyperbolic it has to be larger in size than ε₂ in both, and no such range is 0.05 eV wide. Within that stretch it comes nearest at 0.65 eV, where ε is −9.0 + 22i along a and 5.3 + 13i perpendicular to the ab plane."]}, "run_times": {"this_property": ["r²SCAN+rVV10 single point with independent-particle optics (8 atoms, 250 k-points, 141 bands, k·p interpolation between the k-points): 45 s on 16 vCPUs (AMD EPYC)."]}}